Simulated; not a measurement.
{"title": "On fluorinated wurtzite ZnO(10-10), with 11.9 F per nm², one Zn atom takes 1 PMe₃", "sort": "ligand addition", "process": "A model of a step in thermal atomic layer etching. Materials and reagents are varied systematically, so this pair needn't be a known or workable etch.", "surface": "fluorinated wurtzite ZnO(10-10), with 11.9 F per nm². The reacting atom is one of the top Zn atoms, chosen for its bonds to F. It starts with 4 F and 1 O as neighbours, of which no F is terminal.", "notation": "Each energy is that of its equation's right side less the left, so it's negative where energy is released. What isn't in square brackets is a gas. PMe₃ is trimethylphosphine.", "series": [{"series": "On fluorides and fluorinated surfaces, a metal atom takes 1 PMe₃", "what_changes": "the surface", "here": "fluorinated wurtzite ZnO(10-10), with 11.9 F per nm²"}, {"series": "On fluorinated wurtzite ZnO(10-10), with 11.9 F per nm², one Zn atom takes 1 of a neutral base", "what_changes": "the ligand", "here": "PMe₃"}, {"series": "On fluorinated wurtzite ZnO(10-10), with 11.9 F per nm², one Zn atom takes one PMe₃ after another", "what_changes": "their number", "here": 1}], "method": {"slab": "The slab was cut from the bulk crystal, with 4 bilayers, of which the lowest 2 are held. Some of the top layer's O were each exchanged for two F, at places that were sought with the learned potential PET-MAD and ranked in r²SCAN+rVV10. That layer is an oxyfluoride, with about a quarter of the F below the surface. Its back has the same ending, which is held too. For this record DFT relaxed all but the 72 held atoms of the slab's 144 (Zn₆₄O₄₈F₃₂), in a periodic cell of 12.23 by 12.23 Å at 116° (1.34 nm²) that is 32.5 Å high.", "dft": "Plane-wave PAW DFT in our DFT code, with a cutoff of 570 eV (around which the plane waves fade out), the Γ point alone, Gaussian smearing of 0.02 eV and a dipole correction. Each gas is one molecule in a box, at the same cutoff. Structures were converged on r²SCAN+rVV10's own forces, to 0.03 eV/Å unless a doubt says otherwise, by our optimiser, in which a learned potential only chooses the next point. Each energy is then a single point with a search for lower electronic states, magnetic ones included. The values in HSE06-D3(BJ), rev-vdW-DF2, RPBE and ωB97M-V are such single points on r²SCAN+rVV10's structures, and not those methods' own minima or saddles. RPBE has no dispersion term, so can put a state that dispersion binds, as it does a large adsorbed molecule, far too high.", "search": "Each changed surface was searched with the potential PET-MAD-S 1.6, learned from r²SCAN without spin, with D3(BJ) added, in 144 to 624 relaxations from random starts, short hot dynamics, ligands placed anew and hops of anions. Only forms in which every ligand is whole and bonded to the reacting atom, and no other metal atom has moved by over 1.6 Å, were counted. Those counts include a deeper search, from new starts and with more moves of anions, for the surface without its Zn atom and 2 F. The vacancy was also searched without the limit on moves, which gained 0.1 eV at most. More starts were then made from these states' forms and their relatives' (with other ligands, or more or fewer, on this slab or a like one), and most were first relaxed and ranked with a second learned potential. Such a start led DFT to the given form of [the surface with 1 PMe₃ on its Zn atom]. This record's counts and times leave out that ranking, and the starts that weren't kept. Molecules' shapes and spins were searched with the learned potential OrbMol-v2. DFT relaxed the lowest one or few of each, and its own lowest is given. A lower form may exist."}, "known_errors": ["This sort of step hasn't been checked against measurements on surfaces.", "A search with twice the effort and another seed led DFT to a form of one of the changed surfaces over 0.1 eV lower in 11 of 46 repeated cases (by up to 1.33 eV). Those repeats were made without any deeper search. On halides, slabs with 1.5 to 2.1 times the atoms changed 12 cases' energies by 0.076 eV on average (2.1% of their mean size), and by at most 0.22. VASP, on the same structures and where it found the same total moments, changed 26 cases' energies by 0.035 eV on average (1.3% of their mean size), and by at most 0.18. A finer k-mesh changed 24 cases' energies by 0.007 eV on average (0.2% of their mean size), and by at most 0.08.", "With two or more ligands on the atom, one search alone can miss a far lower form. ", "Molecules and crystals passed our check of the changes between like cases, against measured or tabulated enthalpies, which include the vibrations that these energies lack. r²SCAN+rVV10's mean errors, with their shares of the enthalpies' mean size, were 0.17 eV (5%) for 19 sublimations of halides, 0.10 eV (9%) for 13 gaseous dimers and adducts, 0.31 eV (33%) for 9 gas reactions that each exchange two to four F for Cl (half of it from InF₃ alone) and 0.33 eV (35%) for 4 reactions that form gaseous acetylacetonates. In the first two groups its values mostly lie above the enthalpies. On r²SCAN+rVV10's structures the four shares were 4, 8, 50 and 52% in HSE06-D3(BJ); 11, 10, 39 and 46% in rev-vdW-DF2; 43, 42, 41 and 53% in RPBE; 4, 5, 35 and 24% in ωB97M-V.", "Energies are electronic ones, extrapolated to no smearing, with no zero-point, thermal or entropy terms and no spin–orbit coupling. They hold for this slab and coverage, and the slab's size wasn't varied for this case.", "These are differences between minima. No barrier was calculated, nor any decomposition of the ligands, and each gas is the one written molecule, though some would condense or form larger ones."], "values": [{"quantity": "energy to take up the last ligand", "definition": "[the starting surface] + PMe₃ → [the surface with 1 PMe₃ on its Zn atom]", "eV": {"r²SCAN+rVV10": -2.14, "HSE06-D3(BJ)": -1.86, "rev-vdW-DF2": -1.69, "RPBE": -0.58, "ωB97M-V": -1.99}, "agreement": "The 4 methods with dispersion agree on the sign, and span 0.45 eV, or 21% of r²SCAN+rVV10's value. RPBE, without dispersion, has the same sign as r²SCAN+rVV10."}, {"quantity": "energy for the atom to leave with its ligands", "definition": "[the surface with 1 PMe₃ on its Zn atom] → [the surface without its Zn atom and 2 F] + ZnF₂(PMe₃)", "eV": {"r²SCAN+rVV10": 3.77, "HSE06-D3(BJ)": 3.39, "rev-vdW-DF2": 2.97, "RPBE": 1.27, "ωB97M-V": 3.68}, "agreement": "The 4 methods with dispersion agree on the sign, and span 0.80 eV, or 21% of r²SCAN+rVV10's value. RPBE, without dispersion, has the same sign as r²SCAN+rVV10."}, {"quantity": "energy for the atom to leave as its plain halide", "definition": "[the starting surface] → [the surface without its Zn atom and 2 F] + ZnF₂", "eV": {"r²SCAN+rVV10": 2.76, "HSE06-D3(BJ)": 2.6, "rev-vdW-DF2": 2.21, "RPBE": 1.41, "ωB97M-V": 2.68}, "agreement": "The 4 methods with dispersion agree on the sign, and span 0.55 eV, or 20% of r²SCAN+rVV10's value. RPBE, without dispersion, has the same sign as r²SCAN+rVV10."}, {"quantity": "energy of the whole removal from this site", "definition": "[the starting surface] + PMe₃ → [the surface without its Zn atom and 2 F] + ZnF₂(PMe₃)", "eV": {"r²SCAN+rVV10": 1.63, "HSE06-D3(BJ)": 1.53, "rev-vdW-DF2": 1.28, "RPBE": 0.69, "ωB97M-V": 1.69}, "agreement": "The 4 methods with dispersion agree on the sign, and span 0.41 eV, or 25% of r²SCAN+rVV10's value. RPBE, without dispersion, has the same sign as r²SCAN+rVV10."}], "notes": ["With 1 PMe₃, 1 of the surface's own O has changed site. That state's energy includes this, on which the methods can differ much.", "With 1 PMe₃, the Zn atom has moved 4.6 Å from its site, and is already partly removed.", "Around the vacancy, 1 of the surface's own O has changed site. That state's energy includes this, on which the methods can differ much."], "states": {"about": "All of these are r²SCAN+rVV10's, unless a key names another method. An atom's number is its place in the cell, and a bonded neighbour is any atom within about 1.3 times the sum of the covalent radii. A slab's gap and edges are those of the whole thin slab at its k-points, surface states and underside included, so they aren't the material's own. Where a molecule has no bound empty level, its LUMO is a state of its box. The dipole is the whole cell's, and is positive where its positive end is on top. Numbers differ from state to state. Positions are those of the reacting atom, its ligands and their bonded neighbours, or of the atoms around a vacancy, with the vacuum along +z.", "each": [{"state": "the starting surface", "formula": "Zn₆₄O₄₈F₃₂", "bonded_neighbours_Å": {"Zn131": "F139 1.92, F144 1.94, F122 2.08, F107 2.23, O117 2.01"}, "bonds_that_tie_it_to_the_surface_Å": {"Zn131": [1.92, 1.94, 2.01, 2.08, 2.23]}, "bader_charges_e": {"Zn131": 1.46}, "gap_eV": {"r²SCAN+rVV10": 1.79, "HSE06-D3(BJ)": 3.08}, "band_edges_from_the_vacuum_eV": {"r²SCAN+rVV10": {"highest_filled": -7.93, "lowest_empty": -6.14}, "HSE06-D3(BJ)": {"highest_filled": -8.88, "lowest_empty": -5.8}}, "dipole_e_Å": -0.04, "positions_Å": "F107 -1.09 4.79 15.83; O117 0.61 7.13 16.27; F122 1.87 4.48 16.88; Zn131 0.19 5.58 17.47; F139 -0.90 4.21 18.26; F144 0.99 6.71 18.82"}, {"state": "the surface with 1 PMe₃ on its Zn atom", "formula": "Zn₆₄PC₃H₉O₄₈F₃₂", "other_starts_relaxed_by_dft_lie_higher_by_eV": [0.64, 0.69, 0.74, 0.75], "bonded_neighbours_Å": {"Zn131": "O126 1.93, F144 1.96, F138 2.09, P145 2.25"}, "bonds_that_tie_it_to_the_surface_Å": {"Zn131": [1.93, 1.96, 2.09]}, "ligands'_bonds_to_metal_atoms_Å": ["PMe₃: P145–Zn131 2.25"], "rise_from_its_starting_place_Å": 1.3, "bader_charges_e": {"Zn131": 1.16, "P145": 1.85, "sum over the ligands": 0.43}, "gap_eV": {"r²SCAN+rVV10": 1.83, "HSE06-D3(BJ)": 3.13}, "band_edges_from_the_vacuum_eV": {"r²SCAN+rVV10": {"highest_filled": -5.8, "lowest_empty": -3.96}, "HSE06-D3(BJ)": {"highest_filled": -6.7, "lowest_empty": -3.58}}, "dipole_e_Å": 1.59, "positions_Å": "O126 -0.72 10.16 17.05; Zn131 0.14 10.00 18.77; F138 2.23 9.98 18.71; F144 0.42 8.11 18.37; P145 0.02 11.14 20.72; C146 -1.62 11.66 21.27; C147 0.70 10.11 22.05; C148 1.07 12.60 20.64; H149 -2.28 10.80 21.31; H150 -1.56 12.14 22.24; H151 -2.01 12.36 20.53; H152 0.09 9.22 22.19; H153 0.73 10.68 22.99; H154 1.71 9.80 21.78; H155 0.66 13.33 19.95; H156 2.07 12.31 20.29; H157 1.15 13.05 21.64"}, {"state": "PMe₃", "formula": "PC₃H₉", "bader_charges_e": {"P1": 1.6}}, {"state": "the surface without its Zn atom and 2 F", "formula": "Zn₆₃O₄₈F₃₀", "other_starts_relaxed_by_dft_lie_higher_by_eV": [0.12, 0.54, 0.57], "bonded_neighbours_Å": {"F141": "Zn113 2.04, Zn101 2.05, Zn132 2.16", "F122": "Zn110 1.92, Zn115 1.98", "Zn113": "O126 1.84, O97 1.94, F124 1.99, F141 2.04", "Zn112": "O127 1.84, O95 1.94, F124 1.99, F106 2.04", "Zn101": "O99 1.93, O79 1.94, O76 1.96, F141 2.05", "Zn135": "O128 1.86, O120 1.96, F139 1.93, F106 2.23", "Zn91": "O78 1.94, O96 1.94, O76 1.95, F106 2.04", "O117": "Zn90 1.93, Zn109 1.94, Zn132 1.97, Zn130 2.05"}, "gap_eV": {"r²SCAN+rVV10": 1.8, "HSE06-D3(BJ)": 3.09}, "dipole_e_Å": 0.03, "positions_Å": "Zn91 -0.54 4.08 14.19; Zn101 1.22 6.85 14.25; Zn112 -2.98 5.39 16.13; Zn113 -1.09 8.41 16.19; O117 2.30 10.07 16.04; F122 2.46 4.15 17.10; Zn135 -1.55 2.36 17.23; F141 0.70 7.43 16.14"}, {"state": "ZnF₂(PMe₃)", "formula": "ZnPC₃H₉F₂", "bonded_neighbours_Å": {"Zn1": "F2 1.77, F3 1.82, P4 2.34"}, "bader_charges_e": {"Zn1": 1.21, "F2": -0.74, "F3": -0.76, "P4": 1.77}, "homo_lumo_gap_eV": {"r²SCAN+rVV10": 5.36, "HSE06-D3(BJ)": 6.36}, "positions_Å": "Zn1 7.03 10.48 8.74; F2 6.41 11.60 7.52; F3 6.83 10.23 10.53; P4 8.50 8.66 8.56; C5 7.66 7.22 9.26; C6 9.29 8.06 7.04; C7 9.87 8.97 9.72; H8 6.86 6.89 8.59; H9 8.35 6.40 9.43; H10 7.21 7.52 10.21; H11 9.89 8.86 6.60; H12 8.52 7.78 6.32; H13 9.93 7.20 7.24; H14 10.47 8.06 9.86; H15 10.50 9.77 9.34; H16 9.43 9.28 10.67"}, {"state": "ZnF₂", "formula": "ZnF₂", "bonded_neighbours_Å": {"Zn1": "F3 1.71, F2 1.71"}, "bader_charges_e": {"Zn1": 1.36, "F3": -0.68}}]}, "run_times": ["r²SCAN+rVV10 relaxation in our DFT code, with the learned potential PET-MAD choosing the steps, 13 runs (141 to 157 atoms): 41 to 193 s each on 16 vCPUs (AMD EPYC, AMD EPYC 9755, Intel Xeon, Intel Xeon 6975P-C).", "r²SCAN+rVV10 single point in our DFT code, with a search for lower electronic states, 13 runs (141 to 157 atoms): 67 to 236 s each on 16 vCPUs (AMD EPYC, AMD EPYC 9755, Intel Xeon 6975P-C).", "search for low forms with the learned potential PET-MAD and D3(BJ), 6 runs (141 to 157 atoms): 1,570 to 4,819 s each on 16 vCPUs (AMD EPYC).", "search for low forms with the learned potential PET-MAD and D3(BJ) (144 atoms): 1,918 s on 32 vCPUs (AMD EPYC).", "rev-vdW-DF2 single point in our DFT code, with a search for lower electronic states, 4 runs (141 to 157 atoms): 48 to 150 s each on 16 vCPUs (AMD EPYC, AMD EPYC 9755, Intel Xeon 6975P-C).", "RPBE single point in our DFT code, with a search for lower electronic states, 4 runs (141 to 157 atoms): 33 to 111 s each on 16 vCPUs (AMD EPYC, AMD EPYC 9755, AMD EPYC 9R45).", "HSE06-D3(BJ) single point in our DFT code, with a search for lower electronic states (144 atoms): 15 s on one H200.", "ωB97M-V single point in our DFT code, with a search for lower electronic states (144 atoms): 29 s on one H200.", "HSE06-D3(BJ) single point in our DFT code, with a search for lower electronic states (157 atoms): 22 s on one H100.", "ωB97M-V single point in our DFT code, with a search for lower electronic states (157 atoms): 38 s on one H100.", "search for a molecule's low forms with the learned potential OrbMol-v2, 3 runs (3 to 16 atoms): 10 to 34 s each on 8 vCPUs (AMD EPYC).", "r²SCAN+rVV10 relaxation of a molecule in our DFT code, with the learned potential OrbMol-v2 choosing the steps, 3 runs (3 to 16 atoms): 16 to 58 s each on 16 vCPUs (AMD EPYC).", "r²SCAN+rVV10 single point of a molecule in our DFT code, with a search for lower electronic states, 3 runs (3 to 16 atoms): 30 to 88 s each on 8 vCPUs (AMD EPYC).", "rev-vdW-DF2 single point of a molecule in our DFT code, with a search for lower electronic states, 3 runs (3 to 16 atoms): 16 to 59 s each on 8 vCPUs (AMD EPYC).", "RPBE single point of a molecule in our DFT code, with a search for lower electronic states, 3 runs (3 to 16 atoms): 10 to 34 s each on 8 vCPUs (AMD EPYC).", "HSE06-D3(BJ) single point of a molecule in our DFT code, with a search for lower electronic states, 2 runs (3 to 13 atoms): 22 to 32 s each on 8 vCPUs (AMD EPYC).", "ωB97M-V single point of a molecule in our DFT code, with a search for lower electronic states, 2 runs (3 to 13 atoms): 60 to 83 s each on 8 vCPUs (AMD EPYC).", "HSE06-D3(BJ) single point in our DFT code, with a search for lower electronic states, 2 runs (141 atoms): 345 to 509 s each on 16 vCPUs (AMD EPYC, Intel Xeon).", "ωB97M-V single point in our DFT code, with a search for lower electronic states, 2 runs (141 atoms): 937 to 1,202 s each on 16 vCPUs (AMD EPYC).", "HSE06-D3(BJ) single point of a molecule in our DFT code, with a search for lower electronic states (16 atoms): 20 s on one H200.", "ωB97M-V single point of a molecule in our DFT code, with a search for lower electronic states (16 atoms): 24 s on one H200."]}